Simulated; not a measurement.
{"formula": "Sr3WO6", "space_group": "Cc", "property": "vacancy", "of": {"defect": "W vacancy", "charge": 0}, "method": {"name": "r²SCAN supercell, relaxed in a fixed cell", "program": "dft", "known_error": "In 25 pure metals the vacancy's energy was 0.3 eV from the measured one on average and up to 1.1 eV off, and five vacancies other than O's in compounds with a gap were 0.2 to 1.1 eV too low; no alloy or metallic compound was checked, and of magnetic compounds only two oxides, whose O vacancies were 0.3 and 0.9 eV too high."}, "notes": ["Those differ slightly, which adds to the error of any difference between the runs, and can by itself fail a check.", "Only the neutral defect was calculated, though in a crystal with a gap a charged one may cost less.", "An element's sites are numbered in the order in which the structure lists them.", "The values leave out spin–orbit coupling.", "The remaining notes are on the crystal's structure and ground state.", "In a wide-gap oxide of Ti, V, Nb, Ta, Mo or W, the gap in r²SCAN is typically 0 to 15% below the measured edge of absorption, by our tests."], "structure": {"cell": {"a": 10.074, "b": 17.693, "c": 10.182, "beta": 108.66}, "sites": [["Sr", "4a", 0, 0.0674, 0], ["Sr", "4a", 0.0606, 0.259, 0.8729], ["Sr", "4a", 0.0664, 0.1046, 0.3821], ["Sr", "4a", 0.1001, 0.4251, 0.4006], ["Sr", "4a", 0.3269, 0.4051, 0.124], ["Sr", "4a", 0.335, 0.2645, 0.6063], ["Sr", "4a", 0.3382, 0.0918, 0.1838], ["Sr", "4a", 0.4192, 0.223, 0.9697], ["Sr", "4a", 0.4344, 0.0756, 0.5438], ["W", "4a", 0.2027, 0.0846, 0.7504], ["W", "4a", 0.2052, 0.4179, 0.7557], ["W", "4a", 0.2107, 0.2542, 0.2606], ["O", "4a", 0.0429, 0.382, 0.6104], ["O", "4a", 0.049, 0.0235, 0.7591], ["O", "4a", 0.0768, 0.156, 0.6282], ["O", "4a", 0.0905, 0.4148, 0.8762], ["O", "4a", 0.0923, 0.1701, 0.1723], ["O", "4a", 0.1028, 0.3165, 0.1215], ["O", "4a", 0.1184, 0.2708, 0.393], ["O", "4a", 0.1503, 0.4805, 0.1982], ["O", "4a", 0.2006, 0.137, 0.9156], ["O", "4a", 0.2052, 0.0276, 0.5826], ["O", "4a", 0.2728, 0.316, 0.8165], ["O", "4a", 0.3098, 0.4119, 0.6287], ["O", "4a", 0.3197, 0.1755, 0.3923], ["O", "4a", 0.3421, 0.333, 0.3598], ["O", "4a", 0.3403, 0.0122, 0.8515], ["O", "4a", 0.3435, 0.2375, 0.1661], ["O", "4a", 0.3542, 0.4579, 0.9083], ["O", "4a", 0.3646, 0.1434, 0.7425]], "relaxed_in": "r²SCAN", "starting_structure": "a calculated one from the Materials Project"}, "values": {"formation_energy_with_its_atom_put_in_its_element_eV": null, "element_as": null, "change_of_net_moment_muB": null}, "ground_state": {"method": "r²SCAN", "program": "dft", "energy_above_hull_meV_per_atom": 0, "magnetic_order": "none"}, "notes_on_the_results": {"notes": ["Its energy isn't settled. One Sr lies 6.5 Å away, about as far as the supercell reaches, yet its bond to one O, which is 4.7 Å from the defect, goes from 2.82 to 3.16 Å. So the distortion may be that of the defect and its copies together, and a lone one's may differ. In a supercell of 60 atoms that repeats every 10.1 Å, the calculation gave 14.48 eV for the vacancy on W3, against bcc W (space group Im-3m). A lone vacancy's energy in this crystal may be very different, so nothing here counts as a value. A learned potential (PET-OMat) gave DFT its first guess. 12 further starting structures for DFT, on two of the sites, had a new bond or two between the vacancy's anions. Those gave no clearly lower form."]}, "run_times": {"this_property": ["The learned potential PET-OMat, relaxations of a supercell with a vacancy (59 atoms, 3 defect positions): 2.1 min on 16 vCPUs (Intel Xeon).", "r²SCAN relaxation in a fixed cell, 32 runs (8 k-points): from 30 s (60 atoms, 6 steps) to 3.0 min (59 atoms, spin-polarised, 22 steps) on 16 vCPUs (AMD EPYC), summing to 46 min.", "r²SCAN single point, 50 runs: from 21 s (59 atoms, 8 k-points) to 2.5 min (59 atoms, 8 k-points, spin-polarised) on 16 vCPUs (AMD EPYC), summing to 36 min.", "r²SCAN relaxation in a fixed cell (59 atoms, 8 k-points, spin-polarised, 9 steps): 9.8 min on 16 vCPUs (AMD EPYC).", "r²SCAN single point, 6 runs (59 atoms, 8 k-points, spin-polarised): 87 s to 2.0 min each on 16 vCPUs (AMD EPYC), summing to 11 min.", "Together these used 28 vCPU-hours.", "Its runs, timed or not, include those on the perfect crystal, but not any shared ones behind its element's energy."]}}